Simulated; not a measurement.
{"formula": "Y2Ge2O7", "space_group": "P4_32_12", "property": "effective masses", "method": {"name": "r²SCAN without spin–orbit coupling or phonons, as the bare bands' conductivity masses, averaged over each edge's carriers at 300 K", "program": "The DFT code and BoltzTraP2 26.3.1"}, "notes": ["A carrier's mass is the harmonic mean over directions.", "The distance to the next band is the least at one k-point, among the states within 0.1 eV of the edge.", "The remaining notes are on the crystal's structure and ground state.", "A real form can lie above another if it is made at high pressure or temperature. DFT can also misrank two forms, as r²SCAN puts rutile above anatase, and hcp Co above bcc.", "The gap in r²SCAN is typically 20 to 30% too narrow, by our tests."], "caution": "Some of these results are doubtful; see the notes after them.", "values": {"electron_mass_mₑ": 0.48, "electron_masses_by_direction_mₑ": {"in the ab plane": 0.55, "along c": 0.39}, "electron_density_of_states_mass_mₑ": 0.48, "effective_density_of_conduction_states_at_300_K_per_cm3": 8.3e+18, "conduction_bottom_at": "Γ", "distance_to_the_next_conduction_band_eV": 1.03, "hole_mass_mₑ": 13, "hole_masses_by_direction_mₑ": {"in the ab plane": 25, "along c": 6.4}, "hole_density_of_states_mass_mₑ": 13, "effective_density_of_valence_states_at_300_K_per_cm3": 1.1e+21, "valence_top_at": "Γ", "distance_to_the_next_valence_band_eV": 0.0}, "structure": {"cell": {"a": 6.814, "c": 12.412}, "sites": [["Y", "8b", 0.1244, 0.3528, 0.385], ["Ge", "8b", 0.0994, 0.1525, 0.8696], ["O", "4a", 0.1959, 0.1959, 0], ["O", "8b", 0.0313, 0.0771, 0.6264], ["O", "8b", 0.0626, 0.6619, 0.3214], ["O", "8b", 0.1431, 0.3152, 0.205]], "relaxed_in": "r²SCAN", "starting_structure": "a measured one from the Crystallography Open Database"}, "ground_state": {"method": "r²SCAN", "program": "dft", "energy_above_hull_meV_per_atom": 8, "magnetic_order": "none"}, "notes_on_the_results": {"notes": ["The remaining notes are on the crystal's structure and ground state.", "The crystal lies 8 meV per atom above another structure of this formula, one from the Materials Project in space group Fd-3m."], "on_the_method": {"known_error": "We have no test on bands as narrow as its holes', whose masses depend strongly on the functional, and whose real carriers often hop as small polarons, while in our tests the electrons' masses of 12 semiconductors were 8% off HSE06's."}}, "run_times": {"this_property": ["r²SCAN single point with band energies, 6 runs (44 atoms, 16 k-points): from 21 s (bands at 18 k-points) to 6.6 min (bands at 320 k-points) on 16 vCPUs (AMD EPYC), summing to 15 min.", "BoltzTraP2, band interpolation and Boltzmann transport (44 atoms, 17 bands, 179 irreducible k-points): 6 s on 4 vCPUs (AMD EPYC).", "Together these used 4.1 vCPU-hours."]}}